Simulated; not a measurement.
{"formula": "CoRuF6", "space_group": "P1", "property": "refractive index and optical absorption", "method": {"name": "r²SCAN+U by independent particles, moved to HSE06's gap, without excitons, local fields, phonons or spin–orbit coupling", "program": "dft", "known_error": "We have no test on magnets, and in our tests on 54 other crystals with direct gaps over 1.2 eV, it missed the refractive index measured below the gap by 3% on average."}, "notes": ["The onsets share the error of HSE06's gap. In our tests on 44 magnetic insulators of 3d metals, HSE06 missed the measured gap, mostly an edge of absorption, by 0.7 eV on average, and was usually too wide.", "The remaining notes are on the crystal's structure and ground state.", "The crystal's structure is within 0.1 Å of space group P312.", "r²SCAN+U can choose the wrong magnetic order, or give one to a crystal that really has none.", "With a U, an order of the d orbitals can distort a crystal far more than it really does."], "caution": "Some of these results are doubtful; see the notes after them.", "structure": {"cell": {"a": 4.699, "b": 4.843, "c": 4.854, "alpha": 60.75, "beta": 89.93, "gamma": 89.73}, "sites": [["Co", "1a", 0, 0, 0], ["Ru", "1a", 0.4993, 0.3308, 0.3415], ["F", "1a", 0.2523, 0.3325, 0.6611], ["F", "1a", 0.2554, 0.6562, 0.0231], ["F", "1a", 0.2595, 0.0184, 0.3361], ["F", "1a", 0.7422, 0.3229, 0.0209], ["F", "1a", 0.7423, 0.646, 0.3339], ["F", "1a", 0.7465, 0.01, 0.6603]], "relaxed_in": "r²SCAN+U (U = 2.3 eV on Co)", "starting_structure": "a calculated one from the Alexandria database"}, "values": {"refractive_index_at_long_wavelengths": 1.75, "electronic_permittivity": 3.06, "refractive_index_at_589_nm": 1.8, "refractive_index_at_589_nm_by_polarisation": {"at 31° from c": 1.77, "at 10° from b": 1.8, "at 16° from a": 1.85}, "birefringence_at_long_wavelengths": 0.066, "birefringence_at_589_nm": 0.079, "abbe_number": null, "onset_of_direct_absorption_at_1_per_μm_eV": 2.53, "onset_above_band_gap_eV": 0.05, "onset_of_direct_absorption_at_10_per_μm_eV": 3.58, "direct_absorption_at_589_nm_per_μm": 0, "efficiency_of_an_ideal_solar_cell_0.5_μm_thick_by_direct_absorption_percent": 4.6}, "ground_state": {"method": "r²SCAN+U", "program": "dft", "energy_above_hull_meV_per_atom": 8, "magnetic_order": "antiferromagnetic"}, "notes_on_the_results": {"notes": ["Every transition is moved up by 1.76 eV, which makes the least direct gap 2.49 eV, as in HSE06. That is also its band gap, to within 0.02 eV.", "The transition across r²SCAN+U's least direct gap is forbidden or nearly so: its Kane energy 2|p|²/m is under 0.01 eV. No transition at that point up to 3.0 eV higher has a mean Kane energy of 1 eV.", "The polarisations' onsets lie close together: their spread, from where one reaches 1 per μm to where all do, is 0.02 eV.", "Up to 9 eV, the mean ε₂, smoothed by 0.1 eV, has 6 peaks, of which the lowest in energy and the most prominent are 0.31 at 3.2 eV, 1.6 at 3.7 eV, 1.4 at 4.9 eV and 3.5 at 6.5 eV.", "The mean index rises by 0.0925 from 656 to 486 nm, for an Abbe number of 8.7, which doesn't count, since the crystal absorbs at or near those wavelengths.", "Sunlight (AM1.5G) offers 6.5 mA/cm² above the band gap of 2.48 eV, of which a film 500 nm thick on a mirror, with no reflection at its front, absorbs 2.3. With only the radiative loss of a perfect absorber with that gap, a film's efficiency would be 4.6%. That is as uncertain as the absorption near the edge.", "The shift exceeds the gap that it corrects, so the strength of the absorption near the edge is uncertain. Where that absorption is strong, the index is uncertain too, even at long wavelengths. In a magnet one shift for all transitions is crude, and those within an ion's own shell, which colour many such crystals, are missing.", "The remaining notes are on the crystal's structure and ground state.", "The crystal's relaxation began in space group P312 with 8 atoms in the primitive cell, and didn't keep that symmetry.", "The crystal lies 8 meV per atom above another structure of this formula, one from OQMD in space group P-1.", "The crystal has moments on Ru, which has no U, and in our tests on such compounds the gap in r²SCAN+U was typically a third of HSE06's.", "The ground state leaves out spin–orbit coupling, which is strong on Ru, and can change or remove the moments, and with them the order and any gap."]}, "run_times": {"this_property": ["HSE06 single point with band energies (16 atoms, 45 k-points, bands at 8 k-points, spin-polarised): 2.3 min on 16 vCPUs (AMD EPYC).", "r²SCAN+U single point with independent-particle optics (16 atoms, 256 k-points, 139 bands, k·p interpolation between the k-points, spin-polarised): 3.2 min on 16 vCPUs (AMD EPYC).", "r²SCAN+U single point with independent-particle optics (16 atoms, 256 k-points, 1 k-point for the optics, 41 empty bands, spin-polarised): 3.6 min on 16 vCPUs (AMD EPYC).", "Together these used 2.4 vCPU-hours."]}}